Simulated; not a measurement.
{"formula": "Sc2Mg3Al3", "space_group": "Pm", "property": "electric field gradients and quadrupole couplings", "method": {"name": "r²SCAN", "program": "dft", "known_error": "In our tests on 74 crystals, 83 quadrupole couplings of various elements lay typically 10% from the measured ones, and within 25% four times in five, though small ones can be far off."}, "notes": ["The gradients are for atoms at rest. Vzz is the tensor's principal value of largest size. A coupling is the size of eQVzz/h, for the isotope's tabulated quadrupole moment Q (Stone, IAEA, INDC(NDS)-0833, 2021). A site's number counts its element's sites in the structure's order."], "caution": "Some of these results are doubtful; see the notes after them.", "values": {"sites": {"Sc1": {"Vzz_1e21_V_per_m2": -1.1, "asymmetry": 1.0, "isotope": "45Sc", "quadrupole_coupling_size_MHz": 5.85, "highest_NQR_line_MHz": 1.12}, "Sc2": {"Vzz_1e21_V_per_m2": -1.41, "asymmetry": 0.92, "isotope": "45Sc", "quadrupole_coupling_size_MHz": 7.49, "highest_NQR_line_MHz": 1.46}, "Mg1": {"Vzz_1e21_V_per_m2": 0.68, "asymmetry": 0.61, "isotope": "25Mg", "quadrupole_coupling_size_MHz": 3.26, "highest_NQR_line_MHz": 0.92}, "Mg2": {"Vzz_1e21_V_per_m2": 0.74, "asymmetry": 0.65, "isotope": "25Mg", "quadrupole_coupling_size_MHz": 3.56, "highest_NQR_line_MHz": 0.997}, "Mg3": {"Vzz_1e21_V_per_m2": 0.64, "asymmetry": 0.19, "isotope": "25Mg", "quadrupole_coupling_size_MHz": 3.06, "highest_NQR_line_MHz": 0.911}, "Al1": {"Vzz_1e21_V_per_m2": -1.38, "asymmetry": 0.21, "Vzz_axis": "towards a neighbouring Sc", "isotope": "27Al", "quadrupole_coupling_size_MHz": 4.9, "highest_NQR_line_MHz": 1.46}, "Al2": {"Vzz_1e21_V_per_m2": 0.96, "asymmetry": 0.62, "Vzz_axis": "at 72° to its shortest bond (to Mg)", "isotope": "27Al", "quadrupole_coupling_size_MHz": 3.4, "highest_NQR_line_MHz": 0.957}, "Al3": {"Vzz_1e21_V_per_m2": 1.78, "asymmetry": 0.28, "Vzz_axis": "at 68° to its shortest bond (to Mg)", "isotope": "27Al", "quadrupole_coupling_size_MHz": 6.33, "highest_NQR_line_MHz": 1.87}}}, "structure": {"cell": {"a": 5.978, "b": 4.84, "c": 6.096, "beta": 117.8}, "sites": [["Sc", "1a", 0, 0, 0], ["Sc", "1b", 0.3314, 0.5, 0.7031], ["Mg", "1a", 0.4964, 0, 0.5067], ["Mg", "1a", 0.9884, 0, 0.5032], ["Mg", "1b", 0.8267, 0.5, 0.1885], ["Al", "1a", 0.5028, 0, 0.0188], ["Al", "1b", 0.3341, 0.5, 0.2005], ["Al", "1b", 0.8199, 0.5, 0.6767]], "relaxed_in": "r²SCAN", "starting_structure": "a calculated one from the Open Quantum Materials Database"}, "ground_state": {"method": "r²SCAN", "program": "dft", "energy_above_hull_meV_per_atom": 77, "magnetic_order": "none"}, "notes_on_the_results": {"notes": ["By Löwdin's projections, Al1's p orbital along the axis of Vzz holds 1.07 electrons, and the two across it 0.95 each on average; Al2's p orbital along the axis of Vzz holds 0.85 electrons, and the two across it 0.93 each on average; Al3's p orbital along the axis of Vzz holds 0.85 electrons, and the two across it 1.10 each on average. These counts move charge from anions to cations, so they compare only between sites with like neighbours, and to about 0.03 electron. In our tests such counts followed large changes of a gradient, but not always those of about 10%.", "At Sc1, Sc2, Mg1, Mg2 and Mg3, a coarser mesh of k-points may change the gradient by up to a quarter, or by 0.04 × 10²¹ V/m² where it is small.", "Where the asymmetry is near 1, Vzz's sign and axis say little."]}, "run_times": {"this_property": ["r²SCAN single point with electric field gradients, 2 runs (8 atoms): 14 s (1,188 k-points) and 35 s (2,548 k-points) on 16 vCPUs (AMD EPYC).", "r²SCAN single point (8 atoms, 576 k-points): 13 s on 16 vCPUs (AMD EPYC).", "Together these used 17 vCPU-minutes."]}}